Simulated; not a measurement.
{"formula": "PtAgAu2Sn6", "space_group": "P2_1/c", "property": "Mössbauer parameters", "of": {"nucleus": "197Au"}, "method": {"name": "r²SCAN", "program": "dft", "known_error": "Those of linear gold(I) were 11 to 38% too small, and those of square-planar gold(III) up to 1.9 mm/s off, most of all where the measured one is near zero."}, "notes": ["Spin–orbit coupling is left out, which can move the gradients at and beside Pt, Au and Sn. In our tests it moved some heavy elements' by next to nothing, and Bi's in Bi₂Se₃ by over half.", "The line was fitted to shifts from −1.47 to +2.45 mm/s, so one outside that range may be further off.", "The remaining notes are on the crystal's structure and ground state.", "r²SCAN puts grey tin, the reference for Sn, about 0.1 eV per atom too far below white tin, the metal (against the real difference in Mehl et al., arXiv:2010.07168). So a metal's formation energy can be about 0.1 eV too high for each Sn atom, as our fit to measured intermetallics also finds, with a wide scatter. That changes its energy above the hull only where elemental Sn is a competing phase."], "structure": {"cell": {"a": 7.242, "b": 6.588, "c": 12.058, "beta": 125.02}, "sites": [["Pt", "2a", 0, 0, 0], ["Ag", "2d", 0.5, 0, 0.5], ["Au", "4e", 0.242, 0.1768, 0.7679], ["Sn", "4e", 0.072, 0.1461, 0.42], ["Sn", "4e", 0.2129, 0.6591, 0.3961], ["Sn", "4e", 0.4039, 0.5449, 0.736]], "relaxed_in": "r²SCAN", "starting_structure": "a calculated one from the Alexandria database"}, "values": {"sites": {"Au": {"isomer_shift_mm_per_s": null, "quadrupole_splitting_mm_per_s": 1.64, "Vzz_1e21_V_per_m2": 14.6, "asymmetry": 0.62, "Vzz_axis": "at 88° to its shortest bond (to Sn)"}}}, "ground_state": {"method": "r²SCAN", "program": "dft", "energy_above_hull_meV_per_atom": 86, "magnetic_order": "none"}, "notes_on_the_results": {"notes": ["The parameters are for atoms at rest. Velocities are for the γ ray of 77.3 keV. The splitting has the sign of eQVzz, for the ground level's tabulated quadrupole moment Q of +547 mb (Stone, IAEA, INDC(NDS)-0833, 2021).", "At Au the isomer shift comes out as +3.22 mm/s.", "By Löwdin's projections in the DFT code, Au's d orbitals hold 9.62 electrons, and dxy + dx²−y² − (dxz + dyz)/2 − dz² is −0.07, with z along the axis of Vzz. These counts move charge from anions to cations, so they compare only between sites with like neighbours, and to about 0.03 electron. A positive imbalance makes Vzz more positive, but uneven p orbitals, which aren't counted, often outweigh it.", "The isomer shift is against a source in Pt, from the density at the nucleus by a straight line that is fitted to the measured shifts of 12 sites. It misses those by nearly a fifth of their range, so the shift isn't given as a value."]}, "run_times": {"this_property": ["r²SCAN single point with electric field gradients (20 atoms, 420 k-points): 2.0 min on 16 vCPUs (Intel Xeon).", "r²SCAN single point with electric field gradients on a coarser k-mesh as a check (20 atoms, 200 k-points): 52 s on 16 vCPUs (Intel Xeon).", "r²SCAN single point (20 atoms, 200 k-points): 24 s on 16 vCPUs (AMD EPYC).", "Together these used 52 vCPU-minutes."]}}